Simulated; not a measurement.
{"property": "binding of a point defect to a dislocation", "host": "ZnTe", "host_structure": "zinc-blende", "dislocation": "30° Shockley partial", "burgers_vector": "1/6⟨112⟩, 2.50 Å long", "line": "⟨110⟩", "glide_plane": "{111}", "core": "Te core", "form": "a bonding that the learned potential proposed", "defect": "Cd in place of Zn", "series": ["Substitutes for Zn, and its vacancy, at the 30° Shockley partial (Te core) in ZnTe, by defect", "Cd in place of Zn at the dislocations of ZnTe, by dislocation"], "definition": "The defect's energy in the perfect crystal less that at its best place found at the core, each over the same cell without it, so that a positive value means attraction. The defect is defined by the atoms added and removed, and may take any shape. The main value has the Fermi level at the middle of each method's own gap, and on each side the charge that HSE06 makes stable there, among those found. The cores' own bands keep their filling.", "cell": "A periodic cell of 576 atoms, 17.3 Å long along the line, has two straight dislocations of opposite sign, joined by a ribbon of intrinsic stacking fault. Each lies 21 Å from the nearest other, and the cell was strained to cancel its mean stress, except along the line. The two cores are chemically unlike, and can carry opposite charges, which shifts each one's electrostatic potential. One dislocation takes the defect.", "method": "Plane-wave PAW DFT in our DFT code, at 0 K, with no vibrations or spin–orbit coupling. Every run has a cutoff of 330 eV (the middle of its fade, and below the program's default for many elements), with our DFT code's larger frozen core for Te, and Gaussian smearing of 0.01 eV. r²SCAN relaxed the structures, at its own lattice. The values in HSE06 and a dielectric-dependent r²SCAN hybrid (12.7% exact exchange, which is 1/ε∞ in r²SCAN) are single points on those. Each supercell's energy follows our DFT code's search for lower electronic states, magnetic ones included. The reference is a perfect supercell of 576 atoms with the same length along the line. Forces are under 0.02 eV/Å, at the k-point (¼, ¼, ¼). Charged cells have Kumagai and Oba's correction, with r²SCAN's static permittivity (a mean of 10.5), and the two cells are aligned by the potential at the atoms farthest from the cores. A charge counts only where our own test finds its carriers bound to the defect, and not spread through the cell or along a core. A carrier that only a hybrid's own relaxation would trap is missed.", "search": "At the core the learned potential PET-MAD made 62 relaxations, from unlike sites and from random leaps. At each charge of the main search another learned potential relaxed 42 starts. DFT relaxed 22 structures: the lowest of those and some sites picked for their strain or bonding, and at other charges its own lowest and some with a bond opened. The perfect crystal was searched likewise, with 4 in DFT.", "known_errors": "This kind of calculation missed its small check against measurements. In Si, r²SCAN binds neutral O 44% and neutral B 90% more strongly than measured, and neutral Au 53% more weakly, though measurements average over sites. A weaker check of sites, mostly against images of nitride alloys, passed with 9 of 10: in eight cases in GaN, AlN and diamond (four from one experiment) r²SCAN puts the solute on the observed side of the core, as its size alone would, and in GaN it picks the dislocation that gathers more Al, but not the one that gathers more Mg. Binding energies in other hosts, and the charge levels, are unchecked. In 15 repeats, a cell with 1.8 times the atoms changed r²SCAN's binding by 0.025 eV (3%) on average, and by up to 0.08 eV (20%) for a charged dopant in GaAs. In 5, a longer line changed it by 0.016 eV (1%) on average. In 29 random cases, two searches from different seeds, one twice as wide and neither with exchanges of atoms, gave main values within 0.05 eV in 25. For a vacancy and an interstitial in SiC they differed by 0.6 and 0.7 eV (19 and 66%). In 6 cases the energy at some charge differed by over 0.1 eV, so the other charges and the levels are less sure. On 67 bindings in 14 semiconductors, r²SCAN in VASP differed by 0.024 eV (2%) on average, and at most by 0.18 eV (43%), for Cu in InP. That leaves out five in which VASP ended in another spin state, and those in which it gave no value. In 58 tests of r²SCAN, PBEsol and RPBE on small cells, these settings gave forces within 0.5% of those at 600 eV with the default cores.", "charge": {"at_the_core": 0, "in_the_perfect_crystal": 0}, "binding_energy_eV": {"r²SCAN": 0.19, "HSE06": 0.17, "dielectric-dependent r²SCAN hybrid": 0.19}, "by_charge": {"+3": {"r²SCAN at the core": "4 Te at 2.77–2.85 Å, 1.0 μB, but not stable while the clean core is neutral, so the core itself may hold these carriers", "r²SCAN in the perfect crystal": "not calculated"}, "+2": {"r²SCAN at the core": "4 Te at 2.74–2.91 Å, 0.0 μB, but not stable while the clean core is neutral, so the core itself may hold these carriers", "r²SCAN in the perfect crystal": "leaves holes in a band"}, "+1": {"r²SCAN at the core": "4 Te at 2.74–2.92 Å, 1.0 μB, but not stable while the clean core is neutral, so the core itself may hold these carriers", "r²SCAN in the perfect crystal": "not calculated"}, "0": {"r²SCAN at the core": "4 Te at 2.79–2.89 Å, 0.0 μB", "r²SCAN in the perfect crystal": "4 Te at 2.79–2.80 Å, 0.0 μB", "binding_eV": {"r²SCAN": 0.19, "HSE06": 0.17}}, "−2": {"r²SCAN at the core": "changes the other dislocation's bonds, probably by passing carriers to it", "r²SCAN in the perfect crystal": "leaves electrons in a band"}}, "charge_levels": {"about": "Transitions between the charges that count, in eV above the perfect crystal's valence edge, so with no shallow, hydrogen-like ones. HSE06 has only the charges that r²SCAN makes stable in or near its gap, at the core or in the crystal. The core's are given only within the window in which the clean core stays neutral, as judged by the clean array's bands and by opening or forming a bond to trap two carriers, with like trials of one. Here it's narrowed by a deeper trap, which separate runs found by relaxing a guest's charged form without the guest.", "r²SCAN": {"crystal's_gap": 1.8, "in_the_perfect_crystal": "none found", "window": [0.48, 1.64], "at_the_core": "none found", "binding_eV_with_the_Fermi_level_at_the_window's_ends": [0.19, 0.19]}, "HSE06": {"crystal's_gap": 2.24, "in_the_perfect_crystal": "none found", "window": [0.8, 2.08], "at_the_core": "none found", "binding_eV_with_the_Fermi_level_at_the_window's_ends": [0.17, 0.17]}}, "by_place": {"about": "r²SCAN's binding at each unlike place that it relaxed, with the charge 0 there and in the perfect crystal.", "columns": ["x from the core's middle (Å)", "y", "the clean site's volume (% over the crystal's)", "nearest atoms", "binding (eV)"], "rows": [[-1.5, 3.8, 3.4, "4 Te at 2.79–2.89 Å", 0.19], [2.2, 3.8, 4.3, "4 Te at 2.80–2.87 Å", 0.17], [0.3, 0.3, -2.0, "4 Te at 2.72–2.92 Å", 0.1], [-0.8, 0.3, -2.2, "4 Te at 2.72–2.90 Å", 0.09], [11.7, -10.1, 0.0, "4 Te at 2.79–2.80 Å", 0.0, "between the dislocations"]]}, "structures_in_r²SCAN": {"about": "Of the main states. Atoms are given in Å from the guest, with z along the line, and at the core y normal to {111}. The crystal's nearest neighbours are 2.65 Å apart. A Löwdin charge depends on its basis, and suits only a comparison of the two places.", "clean_core": {"period_ang": 8.65, "in_8.65_ang_of_line": {"rings_of_3_4_5_or_7_atoms": {"4": 1}, "atoms_without_their_four_usual_neighbours": {"Te bonded to 3 Zn": 2}}, "shortest_and_longest_bonds_ang": {"Zn–Te": [2.56, 2.75]}, "least_and_greatest_bond_angle_deg": [84, 134]}, "at_the_core": {"ang_from_the_core's_middle": 4.0, "side": "away from the extra half-plane (stretched)", "clean_site's_Voronoi_volume_percent_over_the_crystal's": 3.4, "clean_site's_neighbours": {"Te": 4}, "nearest_atoms": "4 Te at 2.79–2.89 Å", "ang_off_its_site": 0.07, "host_atoms_that_moved_over_0.3_bonds": 0, "Lowdin_charge_e": 1.18, "moment_added_to_the_cell_muB": 0.0, "atoms": ["Cd 0.00 0.00 0.00", "Te 1.30 -0.81 -2.33", "Te -2.74 -0.71 -0.27", "Te 1.44 -0.80 2.32", "Te 0.01 2.89 -0.02", "Te -0.49 -4.22 -0.51", "Zn 3.82 0.08 -1.99", "Zn 0.02 0.19 4.30", "Zn -3.87 0.24 1.90", "Zn 0.69 -3.45 -2.66", "Zn 0.02 0.19 -4.43", "Zn -1.25 3.76 2.11", "Zn -2.91 -3.37 -0.64", "Zn 2.53 3.72 0.10", "Zn -1.24 3.74 -2.20", "Zn 3.89 0.18 2.37", "Zn -3.86 0.24 -2.45", "Zn 1.87 -3.46 2.65"]}, "in_the_perfect_crystal": {"nearest_atoms": "4 Te at 2.79–2.80 Å", "ang_off_its_site": 0.0, "host_atoms_that_moved_over_0.3_bonds": 0, "Lowdin_charge_e": 1.19, "moment_added_to_the_cell_muB": 0.0, "relaxation_volume_from_the_cell's_pressure_ang3": 12.2, "atoms": ["Cd 0.00 0.00 0.00", "Te 1.32 -0.93 -2.28", "Te 1.32 -0.93 2.28", "Te -2.64 -0.93 0.00", "Te 0.00 2.80 0.00", "Zn 0.00 0.00 -4.36", "Zn 0.00 0.00 4.36", "Zn -3.78 0.00 -2.18", "Zn -3.78 0.00 2.18", "Zn -1.26 3.57 2.18", "Zn -1.26 3.57 -2.18", "Zn -2.52 -3.57 0.00", "Zn 2.53 3.57 0.00", "Zn 1.26 -3.57 2.18", "Zn 1.26 -3.57 -2.18", "Zn 3.79 0.00 2.18", "Zn 3.79 0.00 -2.18"]}}, "run_times": ["r²SCAN relaxation of the host alone in the dipole's cell, with a search for lower electronic states, in our DFT code (576 atoms): 57 s on one H100.", "a search of a defect's sites and shapes, with the learned potential PET-MAD, 2 runs (576 atoms): 184 to 269 s each on 16 vCPUs (AMD EPYC).", "r²SCAN relaxation of the defect in the dipole's cell, with a search for lower electronic states, in our DFT code, 22 runs (576 atoms): 55 to 415 s each on one H100.", "relaxations with a learned potential, and not DFT, 8 runs (576 atoms): 3 to 6 s each on one shared H100.", "r²SCAN relaxation of the host after the guest has left, in the dipole's cell, with a search for lower electronic states, in our DFT code, 3 runs (576 atoms): 65 to 88 s each on one H100.", "HSE06 single point of the defect in the dipole's cell, with a search for lower electronic states, in our DFT code, 4 runs (576 atoms): 125 to 145 s each on one H100.", "HSE06 single point of the host alone in the dipole's cell, with a search for lower electronic states, in our DFT code (576 atoms): 124 s on one H100.", "r²SCAN relaxation of carriers that the clean core traps, in the dipole's cell, with a search for lower electronic states, in our DFT code, 7 runs (576 atoms): 152 to 400 s each on one H100.", "HSE06 single point of carriers that the clean core traps, in the dipole's cell, with a search for lower electronic states, in our DFT code, 2 runs (576 atoms): 153 to 161 s each on one H100.", "dielectric-dependent r²SCAN hybrid single point of the defect in the dipole's cell, with a search for lower electronic states, in our DFT code (576 atoms): 181 s on one H100.", "dielectric-dependent r²SCAN hybrid single point of the host alone in the dipole's cell, with a search for lower electronic states, in our DFT code (576 atoms): 190 s on one H100.", "r²SCAN relaxation of the host alone in the perfect supercell, with a search for lower electronic states, in our DFT code (576 atoms): 49 s on one H100.", "r²SCAN relaxation of the defect in the perfect supercell, with a search for lower electronic states, in our DFT code, 4 runs (576 atoms): 52 to 70 s each on one H100.", "HSE06 single point of the defect in the perfect supercell, with a search for lower electronic states, in our DFT code (576 atoms): 131 s on one H100.", "HSE06 single point of the host alone in the perfect supercell, with a search for lower electronic states, in our DFT code (576 atoms): 127 s on one H100.", "dielectric-dependent r²SCAN hybrid single point of the defect in the perfect supercell, with a search for lower electronic states, in our DFT code (576 atoms): 191 s on one H100.", "dielectric-dependent r²SCAN hybrid single point of the host alone in the perfect supercell, with a search for lower electronic states, in our DFT code (576 atoms): 191 s on one H100."]}